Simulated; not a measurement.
{"step": "Ni(acac)2* → Ni(CH3C(O)CHC(CH2)O)(acac)* + H*", "abbreviations": {"acac": "acetylacetonate, C5H7O2"}, "face": "NiSi₂(111)", "about": "Part of a network of reactions for the thermal atomic layer deposition of NiSi2 on itself. The slab was cut from the crystal at rev-vdW-DF2's lattice (a = 5.437 Å), and is 10.9 Å thick, with its lowest 50% of atoms held and Si outermost. In rev-vdW-DF2 it had the lowest surface energy of 18 endings of 9 low-index faces that aren't polar, each in its smallest cell, at chemical potentials midway between those of the film's equilibria with its two neighbouring solids. In rev-vdW-DF2's tests of this slab with Cl, CO and an adatom, a finer k-mesh than the energies' moved an energy of adsorption by up to 0.02 eV (2.5%), a wider cell (where the site was the same) by 0.009 eV (1.1%), and more held layers by 0.01 eV (1.2%), where the percentages are of those energies' mean size.", "method": "Plane-wave PAW DFT in our DFT code. rev-vdW-DF2 made the structures and vibrations, from starts that learned potentials proposed, and r²SCAN+rVV10, optB88-vdW and RPBE are single points on those structures. optB88-vdW is close kin to rev-vdW-DF2, so their agreement shows little, and RPBE has no dispersion, so it binds large fragments too weakly. A star marks what is adsorbed. Each fragment is alone in its cell on a clean face, where a film that grows is crowded and rough. Energies are electronic, with no zero-point energy unless they say so. The slab is Ni48Si96, with its lowest 72 atoms held, in a cell of 1.54 nm² by 27.5 Å, with a dipole correction. Its k-mesh is 2×2 shifted for structures and 2×2 shifted for energies, which are extrapolated from a Gaussian smearing of 0.2 eV. Each energy had a search for lower electronic states. rev-vdW-DF2's also tested for a magnet, and the other methods have spin only where it found one. Wavenumbers are with the slab held still, so by the reduced mass the stretch of a bond to one of its atoms is too low, by up to about half where that atom is much the lighter. Reactants and products are each at their lowest found, and apart, from runs that aren't among those timed here. For a metal complex that any cycle doses, a whole silane, H2, O2, O3 and N2O, that is only among the forms in which it lands from the gas. Free molecules and solids were relaxed in rev-vdW-DF2 too, in cells and meshes of their own, and each method has one cutoff for them and the slab. Atoms count as bonded within 1.22 times the sum of their covalent radii plus 0.1 Å, and hollows of different stacking aren't told apart.", "search": "The learned potential PET-MAD began 18 scans and 40 guesses with the bonds half made, and refined the lowest, which it also tried at 24 other places. Another learned potential climbed from 32 copies of the lowest tops. DFT tried 2 of the lowest paths, and a lower one may exist. Moves between sites and conformers are taken to be faster than the step. One calculator jumped between all these structures, which is the likely cause of any warning on its trajectory's energy.", "known_errors": ["Against 15 barriers of small molecules on Ru, Rh, Ir and NiAl, derived from measurements (three are those of functionals that match molecular beams, one of them RPBE), the mean absolute error was 0.41 eV (46% of the mean size) in rev-vdW-DF2, 0.50 (55%) in r²SCAN+rVV10, 0.35 (39%) in optB88-vdW and 0.16 (18%) in RPBE. On average rev-vdW-DF2 put the 7 from the gas 0.56 eV (77%) too low, the 5 splittings on the surface 0.29 eV (31%) too low and the 3 recombinations 0.28 eV (22%) too high. In rev-vdW-DF2, 29 differences between them of over 0.2 eV (0.87 on average) were 58% off, and 86% had the right sign. So rev-vdW-DF2 missed our pass mark (0.2 eV and 25%, with differences under 50% off and 85% right in sign). RPBE met it. Trends between faces are barely tested. No measured case had a halogen, a precursor or a large ligand, or was on Mo or a silicide.", "In all 26 whole reactions that were checked against tabulated enthalpies (of metal halides, carbonyls and RuO₄), all four methods put the way from the gaseous precursor to the film too far uphill, by a mean 1.6 to 1.9 eV a molecule (47% to 57% of the mean size). Their spread doesn't show this error, and how it's shared among the steps is unknown.", "A random 162 steps were searched again on PET-MAD alone, about three times as hard and from another seed. In rev-vdW-DF2 its top was over 0.1 eV lower (about 14% of a typical barrier) in 24, and that much higher in 11. Only 10 of the lower ones were converged saddles that lead to the products, and those were at most 0.5 eV lower.", "As a test of the program alone, VASP made r²SCAN+rVV10 single points on the same structures for 1099 steps of smaller fragments without spin. Its barriers differed from our DFT code's by a mean 0.004 eV (0.6% of their mean size), and by at most 0.03."], "outcome": "The top is a saddle that was converged on DFT's forces, with a negative curvature along its mode. DFT relaxations from its two sides gave the structures before and after it. Those could stop at 0.05 eV/Å, so either may be a shelf and no true minimum.", "top_above_the_reactants_eV": {"r²SCAN+rVV10": 1.35, "RPBE": 1.83}, "top_above_the_free_molecule_eV": {"r²SCAN+rVV10": -1.06, "optB88-vdW": -0.81, "RPBE": 1.94, "signs": "differ, but only by RPBE's"}, "reaction_energy_eV": {"rev-vdW-DF2": -1.04, "r²SCAN+rVV10": -0.8, "optB88-vdW": -1.07, "RPBE": -0.6, "range": "0.47 eV, 54% of their mean size (0.27 eV without RPBE)", "signs": "agree"}, "rates": {"about": "By transition-state theory, at kT/h over the highest in free energy of the top and the two sides, with no tunnelling, diffusion or count of equivalent paths. Where two fragments meet, a constant is per site, and is to be multiplied by both coverages. The adsorbate's atoms vibrate harmonically on a rigid slab, with imaginary modes and those under 50 cm⁻¹ raised to that, which understates the entropy of what is loosely bound.", "°C": [200, 300, 400], "forward": {"rev-vdW-DF2_zero_point_change_to_the_top_eV": -0.16, "rev-vdW-DF2_prefactor_over_the_top_at_300_°C_per_s": "2.7e+10", "log10_rate_constant_per_s": {"rev-vdW-DF2": [-0.2, 1.6, 2.9], "r²SCAN+rVV10": [-2.2, 0.0, 1.5], "optB88-vdW": [-0.2, 1.7, 3.0], "RPBE": [-7.3, -4.2, -2.1], "range": [7.1, 5.9, 5.1], "range_without_RPBE": [2.0, 1.7, 1.5]}}, "backward": {"rev-vdW-DF2_zero_point_change_to_the_top_eV": -0.07, "rev-vdW-DF2_prefactor_over_the_top_at_300_°C_per_s": "9.1e+11", "log10_rate_constant_per_s": {"rev-vdW-DF2": [-10.7, -6.8, -4.0], "r²SCAN+rVV10": [-10.2, -6.3, -3.6], "optB88-vdW": [-11.0, -7.0, -4.2], "RPBE": [-13.2, -8.8, -5.7], "range": [3.0, 2.5, 2.1], "range_without_RPBE": [0.8, 0.7, 0.6]}}, "from_the_gas": {"about": "Of an ideal gas that is trapped at every collision, and then either leaves or takes this step, on 15 sites a nm².", "collisions_per_site_and_s_at_10_Pa": [5000.0, 4600.0, 4200.0], "log10_chance_per_collision": {"rev-vdW-DF2": [-0.2, -1.3, -2.3], "r²SCAN+rVV10": [0.0, 0.0, 0.0], "optB88-vdW": [0.0, -0.2, -1.0], "RPBE": [-27.3, -23.9, -21.5], "range": [27.3, 23.9, 21.5], "range_without_RPBE": [0.2, 1.3, 2.3]}}}, "in_rev-vdW-DF2": {"apart": {"Ni(acac)2*": "Ni to 1 Ni and 1 Si; C to 1 Si; O to 1 Si", "Ni(CH3C(O)CHC(CH2)O)(acac)*": "Ni to 1 Si; C to 1 Si; O to 1 Si (×2)", "H*": "H to 1 Si"}, "along_the_path": {"before": {"eV_against_the_top_on_the_structures_mesh": -1.06, "parting_C16–H19_Å": 1.1, "bonded": "Ni to 1 Ni and 2 Si; C to 1 Si (×2); O to 1 Si (×2)"}, "top": {"eV_against_the_top_on_the_structures_mesh": 0.0, "parting_C16–H19_Å": 1.74, "bonded": "C to 1 Si (×2); O to 1 Si (×2); H to 1 Si"}, "after": {"eV_against_the_top_on_the_structures_mesh": -0.1, "parting_C16–H19_Å": 2.48, "bonded": "C to 1 Si (×2); O to 1 Si (×2); H to 1 Si"}}, "at_the_top": {"bonds_to_the_slab_Å": {"C6–Si(s)": [2.08], "O7–Si(s)": [1.82], "O15–Si(s)": [1.77], "H19–Si(s)": [1.59], "C22–Si(s)": [2.07]}, "own_bonds_Å": {"C2–C6": 1.52, "Ni1–O7": 1.97, "C6–O7": 1.47, "C6–C8": 1.48, "C8–C10": 1.34, "C10–C11": 1.49, "Ni1–O15": 1.91, "C10–O15": 1.4, "C16–C20": 1.38, "Ni1–O21": 1.83, "C20–O21": 1.31, "C20–C22": 1.5, "C22–C24": 1.46, "C24–C25": 1.49, "Ni1–O29": 1.87, "C24–O29": 1.26}, "bader_charge_e": -2.34, "bader_charges_e": {"Ni1": 0.94, "C2": 0.03, "C6": -0.02, "O7": -1.22, "C8": -0.02, "C10": 0.42, "C11": 0.04, "O15": -1.29, "C16": -0.07, "C20": 0.66, "O21": -1.06, "C22": -0.44, "C24": 0.8, "C25": 0.01, "O29": -1.07}, "work_function_eV": {"clean": 4.74, "with_it": 4.01}, "moment_of_the_cell_μB": 0.13, "largest_move_of_a_slab_atom_Å": 0.36, "wavenumbers_cm-1": "499i 54 72 83 90 107 112 121 131 144 164 194 197 215 222 233 242 249 269 294 320 329 356 376 383 390 407 427 481 486 535 554 577 582 633 648 666 695 726 750 804 814 862 870 924 927 971 992 1001 1005 1008 1017 1020 1041 1140 1149 1169 1230 1271 1276 1296 1337 1346 1362 1394 1398 1409 1412 1415 1425 1431 1511 1539 1643 2920 2920 2925 2969 2975 2989 2996 3000 3031 3048 3059 3069 3157", "structure_Å": "Ni1 0.00 0.00 2.17; C2 0.41 4.00 2.76; H3 -0.43 4.48 2.24; H4 1.18 4.76 2.95; H5 0.04 3.61 3.73; C6 0.98 2.86 1.93; O7 -0.09 1.89 1.66; C8 2.15 2.24 2.58; H9 2.76 2.93 3.18; C10 2.59 0.97 2.50; C11 3.78 0.38 3.18; H12 4.45 -0.08 2.44; H13 4.34 1.15 3.73; H14 3.46 -0.41 3.88; O15 1.87 0.03 1.76; C16 -3.81 -1.02 3.04; H17 -4.18 -0.13 3.56; H18 -4.38 -1.94 3.11; H19 -4.54 -0.48 1.56; C20 -2.49 -1.05 2.64; O21 -1.77 0.05 2.64; C22 -1.88 -2.31 2.11; H23 -2.57 -3.16 2.16; C24 -0.59 -2.61 2.74; C25 -0.30 -3.98 3.25; H26 -0.88 -4.15 4.18; H27 0.77 -4.09 3.47; H28 -0.62 -4.74 2.52; O29 0.28 -1.71 2.87; Si(s) 1.73 3.53 0.10; Si(s) -1.17 1.79 0.20; Si(s) 1.90 -0.17 0.00; Si(s) -4.77 -0.21 0.01; Si(s) -1.50 -2.14 0.08"}}, "notes": ["Whatever has over nine atoms other than H is in a wider cell than the rest. Each energy is taken against its own cell's clean slab.", "In RPBE the reactant lies above the free molecule at this structure, so that method's rates here mean little."], "run_times": ["a search for a fragment's poses with the learned potential PET-MAD (173 atoms): 4,553 s on 16 vCPUs (Intel Xeon).", "a search for a step's saddles with the learned potential PET-MAD (173 atoms): 2,277 s on 16 vCPUs (AMD EPYC).", "rev-vdW-DF2 search for a saddle and its ends in our DFT code, with the learned potential PET-MAD choosing the steps, 2 runs (173 atoms): 2,344 to 4,664 s each on 16 vCPUs (AMD EPYC).", "rev-vdW-DF2 relaxation of a slab in our DFT code (144 atoms): 56 s on 16 vCPUs (AMD EPYC).", "rev-vdW-DF2 single point on a slab in our DFT code, with a search for lower electronic states, 3 runs (144 to 173 atoms): 54 to 1,124 s each on 16 vCPUs (AMD EPYC, Intel Xeon).", "r²SCAN+rVV10 single point on a slab in our DFT code, with a search for lower electronic states, 2 runs (144 to 173 atoms): 441 to 1,443 s each on 16 vCPUs (AMD EPYC, Intel Xeon).", "optB88-vdW single point on a slab in our DFT code, with a search for lower electronic states, 2 runs (144 to 173 atoms): 44 to 1,019 s each on 16 vCPUs (AMD EPYC, Intel Xeon).", "RPBE single point on a slab in our DFT code, with a search for lower electronic states, 2 runs (144 to 173 atoms): 52 to 337 s each on 16 vCPUs (AMD EPYC).", "searches for saddles and their ends with a learned potential, and not DFT (173 atoms): 23 s on one shared H100.", "rev-vdW-DF2 force constants of an adsorbate by finite differences in our DFT code, 5 runs (173 atoms): 1,724 to 2,724 s each on 16 vCPUs (AMD EPYC, Intel Xeon)."]}